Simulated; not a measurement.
{"formula": "SiSe", "space_group": "Imma", "property": "orbital make-up of the electronic states", "method": {"name": "r²SCAN+rVV10, with Löwdin's projections of the states", "program": "our DFT code", "known_error": "In our tests on 61 crystals, our DFT code and VASP agreed within 0.05 eV on a centre and 1 point on a share nine times in ten, but another choice of orbitals often changes a share by 10 to 60% of itself, and typically moves a centre by 0.1 eV, or by 0.3 for an early metal's d and 0.7 for a metal's p."}, "notes": ["Our DFT code projects the states on free atoms' orbitals, made orthogonal by Löwdin's method, and our own script averages over energy, so counts and shares are approximate.", "A shell's centre is the mean energy of the middle 80% of its filled states, over all its element's atoms, and its marks are the means around their 10% and 90% points. Its count includes its share of the bonds, so a formally empty shell has one too.", "Energies are from the valence-band top, and states are counted down to −17 eV. A shell may have gaps between its marks, so its centre is a mean and needn't be a level. Weight in a distant band can pull a mark far out, and the centre too.", "The shares of the highest filled and the lowest empty state are means over any states that are degenerate with them. Those within 0.3 eV can differ, since a flatter band nearby can outweigh that state.", "The rest of the states lies in shells that aren't named, such as most elements' outer s, or in no orbital, as between the atoms.", "These states are calculated without spin–orbit coupling, which would split Se 4p."], "caution": "The crystal's structure or ground state is in some doubt; see the notes after the results.", "structure": {"cell": {"a": 3.503, "b": 3.964, "c": 15.145}, "sites": [["Si", "4e", 0, 0.25, 0.0426], ["Se", "4e", 0, 0.25, 0.3592]], "relaxed_in": "r²SCAN+rVV10", "starting_structure": "a calculated one from the Alexandria database"}, "values": {"filled_shells": {"Si 3p": {"electrons_per_atom": 2.5, "centre_eV": null, "lower_mark_eV": null, "upper_mark_eV": -2.7}, "Se 4p": {"electrons_per_atom": 4.4, "centre_eV": -3.69, "lower_mark_eV": -7.1, "upper_mark_eV": -1.6}}, "shares_within_0.3_eV_of_the_valence_band_top_percent": {"Se 4p": 69, "Si 3p": 26, "the rest": 5}, "shares_within_0.3_eV_of_the_conduction_band_bottom_percent": {"Si 3p": 69, "Se 4p": 3, "the rest": 29}, "shares_of_the_highest_filled_state_percent": {"Se 4p": 70, "Si 3p": 26, "the rest": 4}, "shares_of_the_lowest_empty_state_percent": {"Si 3p": 70, "the rest": 30}}, "ground_state": {"method": "r²SCAN+rVV10", "program": "our DFT code", "energy_above_hull_meV_per_atom": 66, "magnetic_order": "none"}, "notes_on_the_results": {"notes": ["Part of Si 3p lies far down, among the s bands, which pull its lower mark down to −12.7 eV, and can pull its centre too, which comes out at −5.59 eV, so neither is given as a value.", "The remaining notes are on the crystal's structure and ground state.", "In r²SCAN+rVV10, a gap as narrow as this crystal's is often half the real one, or less."]}, "run_times": {"this_property": ["Our DFT code, r²SCAN+rVV10 single point with density of states (4 atoms, 9×9×9 k-mesh, 16×16×16 k-mesh for the density of states): 14 s on 16 vCPUs (AMD EPYC)."]}}